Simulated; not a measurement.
{"formula": "Ta3Cr8In", "space_group": "P3m1", "property": "plasma frequency and Fermi velocity", "method": {"name": "r²SCAN", "program": "The DFT code and BoltzTraP2 26.3.1", "known_error": "In our tests on 28 metals, its plasma frequencies missed the measured ones by 13% in the median and were mostly too high, most of all in the magnets Fe and FeSn, at 1.7 and 2.6 times the measured."}, "notes": ["BoltzTraP2 interpolated the bands from 348 irreducible k-points. The sums over the Fermi surface are at 300 K, without spin–orbit coupling. The plasma frequency is Drude's, unscreened. All electrons are taken to have one mean free path λ, which isn't calculated. Correlations that make electrons heavier are left out.", "The remaining notes are on the crystal's structure and ground state.", "r²SCAN puts the magnetic metals Cr, Fe and Co too low in energy beside many of their compounds, so one that has been made can seem unstable, most of all where that element is among its competing phases."], "values": {"plasma_frequency_eV": 2.72, "rms_fermi_velocity_1e5_m_per_s": 2.7, "resistivity_times_mean_free_path_1e-16_ohm_m2": 19.5, "lowest_plasma_frequency_eV": 2.28, "highest_plasma_frequency_eV": 2.92, "resistivity_times_mean_free_path_along_best_axis_1e-16_ohm_m2": 17.9, "resistivity_times_mean_free_path_along_worst_axis_1e-16_ohm_m2": 23.5}, "structure": {"cell": {"a": 4.874, "c": 8.023}, "sites": [["Ta", "1a", 0, 0, 0], ["Ta", "1a", 0, 0, 0.3756], ["Ta", "1b", "1/3", "2/3", 0.4955], ["Cr", "1c", "2/3", "1/3", 0.4378], ["Cr", "1c", "2/3", "1/3", 0.9391], ["Cr", "3d", 0.4969, 0.5031, 0.1893], ["Cr", "3d", 0.8358, 0.1642, 0.6842], ["In", "1b", "1/3", "2/3", 0.8728]], "relaxed_in": "r²SCAN", "starting_structure": "a guess, made by putting other elements into a known structure and scaling its cell"}, "ground_state": {"method": "r²SCAN", "program": "dft", "energy_above_hull_meV_per_atom": 163, "magnetic_order": "none"}, "notes_on_the_results": {"notes": ["The plasma frequency is 2.92 eV in the ab plane and 2.28 along c, with a root mean square of 2.72. On their own k-mesh, these sums have 0.53 states per eV and atom at the Fermi level.", "The resistivity times λ is 17.9 × 10⁻¹⁶ Ω m² in the ab plane and 23.5 along c, with a harmonic mean of 19.5."]}, "run_times": {"this_property": ["r²SCAN single point with band energies (12 atoms, 320 k-points, bands at 54 k-points): 31 s on 4 vCPUs (AMD EPYC).", "r²SCAN single point with band energies, 4 runs (12 atoms, 320 k-points): from 17 s (bands at 161 k-points) to 37 s (bands at 320 k-points) on 16 vCPUs (AMD EPYC), summing to 1.9 min.", "BoltzTraP2, band interpolation and Boltzmann transport, 3 runs (12 atoms, 10 bands): from 4 s (54 irreducible k-points) to 4 s (348 irreducible k-points) on 4 vCPUs (AMD EPYC), summing to 12 s.", "Together these used 34 vCPU-minutes."]}}